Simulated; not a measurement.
{"formula": "Cu2ZrTeSeS", "space_group": "C2/m", "property": "relaxed structure and formation energy", "method": {"name": "r²SCAN", "program": "dft", "known_error": "On compounds other than oxides and halides in our tests, it missed measured formation enthalpies by 0.06 eV per atom and volumes by 1.6% on average. Its competing phases and elements may have used any of our builds. Put on one zero, their energies agreed within 0.13 meV per atom in nine of ten, but about one magnetic run in fifty ended in another state."}, "notes": ["A learned potential took the relaxation's first steps, and DFT finished it. No distortion of lower symmetry was looked for, except any that an order of spins or orbitals brings, so the crystal may be unstable against one.", "The values with spin–orbit coupling rest on a further run, with no atom moved. All the others leave it out.", "The hull is built from a list of measured and predicted phases of these elements, in the same method. Most of those were relaxed by a learned potential and then loosely by DFT, which in a few left the potential's cell as it was.", "In our tests the cohesive energies of 22 transition metals missed by 0.4 eV per atom on average, and a compound carries its elements' errors in proportion.", "A label such as Cu1 counts that element's sites, in the structure's order.", "Our list of phases has no other structure of this formula, so none was compared.", "r²SCAN puts Cu's and Ag's filled d levels too high, so such a compound's gap is typically 0.6 to 1.1 eV too narrow, and can close."], "caution": "Some of these results are doubtful; see the notes after them.", "structure": {"cell": {"a": 19.241, "b": 3.913, "c": 6.917, "beta": 96.8}, "sites": [["Cu", "4i", 0.0418, 0, 0.1625], ["Cu", "4i", 0.2861, 0, 0.5693], ["Zr", "4i", 0.3543, 0, 0.9557], ["Te", "4i", 0.4197, 0, 0.6145], ["Se", "4i", 0.2467, 0, 0.2179], ["S", "4i", 0.0841, 0, 0.8671]], "relaxed_in": "r²SCAN", "before_relaxation": {"source": "a calculated one from the Open Quantum Materials Database", "space_group": "C2/m", "cell": {"a": 19.355, "b": 3.92, "c": 6.903, "beta": 96.62}, "sites": [["Cu", "4i", 0.0418, 0, 0.1619], ["Cu", "4i", 0.2862, 0, 0.5718], ["Zr", "4i", 0.3551, 0, 0.9577], ["Te", "4i", 0.4202, 0, 0.6117], ["Se", "4i", 0.2466, 0, 0.2161], ["S", "4i", 0.0843, 0, 0.8619]]}}, "values": {"formation_energy_eV_per_atom": -0.837, "energy_above_hull_meV_per_atom": 45, "cohesive_energy_eV_per_atom": 4.38, "band_gap_eV": 0.29, "gap_is_direct": false, "least_direct_gap_eV": 0.38, "density_g_per_cm3": 5.87, "volume_Å3_per_atom": 21.55, "magnetic_order": "none", "formation_energy_with_spin_orbit_eV_per_atom": -0.834, "band_gap_with_spin_orbit_eV": 0.29, "least_direct_gap_with_spin_orbit_eV": 0.38, "dimensions_of_bonding": 3, "is_polar": false, "nearest_neighbours_Å": {"Cu–S": 2.29, "Cu–Se": 2.46, "Zr–S": 2.53, "Cu–Te": 2.55}, "neighbours": {"Cu1": "2 S at 2.29 and 2.41 Å, 2 Te at 2.55 Å, 1 Cu at 2.60 Å and 2 Zr at 2.98 Å [CuS₂Te₂ tetrahedron, angles 100 to 116°]", "Cu2": "3 Se (1 at 2.46 and 2 at 2.57 Å), 2 Cu at 2.52 Å, 1 Te at 2.55 Å and 1 Zr at 2.83 Å [CuSe₃Te tetrahedron, angles 99 to 120°]", "Zr": "2 S at 2.53 Å (101° apart), 1 Te at 2.80 Å, 3 Cu (1 at 2.83 and 2 at 2.98 Å) and 3 Se at 2.91 Å [ZrS₂TeSe₃ octahedron, angles 77 to 101°]", "Te": "3 Cu at 2.55 Å and 1 Zr at 2.80 Å", "Se": "3 Cu (1 at 2.46 and 2 at 2.57 Å) and 3 Zr at 2.91 Å", "S": "2 Cu at 2.29 and 2.41 Å and 2 Zr at 2.53 Å"}, "shortest_distances_of_other_pairs_Å": {"Zr–Zr": 3.91}, "lowest_mixture_of_other_formulas": [{"formula": "Cu7Te4", "space_group": "P-3m1", "share_of_atoms": 0.458, "formation_energy_eV_per_atom": -0.081, "structure_is_from": "OQMD"}, {"formula": "CuZr2S4", "space_group": "Fd-3m", "share_of_atoms": 0.292, "formation_energy_eV_per_atom": -1.546, "structure_is_from": "the Materials Project"}, {"formula": "ZrSe2", "space_group": "P-3m1", "share_of_atoms": 0.25, "formation_energy_eV_per_atom": -1.577, "structure_is_from": "the Materials Project"}], "energy_above_that_mixture_meV_per_atom": 45}, "notes_on_the_results": {"notes": ["With a gap as narrow as this crystal's, r²SCAN can put the wrong valley lowest, as it does in Ge.", "Through its 2 Te and 2 S, Cu1 shares edges with 1 Cu and 2 Zr, and corners with 4 Cu (Cu–Te–Cu 100 to 107°) and 2 Zr. Through its 1 Te and 3 Se, Cu2 shares a face with 1 Zr, edges with 2 Cu, and corners with 4 Cu (Cu–Se/Te–Cu 99 to 107°) and 7 Zr. Through its 1 Te, 3 Se and 2 S, Zr shares a face with 1 Cu, edges with 2 Cu and 4 Zr, and corners with 9 Cu.", "The formation energy is relative to fcc Cu, ω-Zr (lower in r²SCAN than its usual form), trigonal Te, trigonal Se and orthorhombic S₈.", "No moments survive from a start with parallel spins.", "The band gap is indirect, from the zone-boundary point k = (1, 0, 0) to the zone-boundary point k = (0, 0, 0.5). The least direct gap lies at the zone-boundary point k = (1, 0, 0). Here k is in the reciprocal axes of the conventional cell.", "Spin–orbit coupling changes the gap by at most a third, and on average narrows the direct gaps by under a third of the least one, so the bands are taken not to be inverted by it."]}, "run_times": {"relaxation_and_ground_state": ["The learned potential PET-MAD, first guess at the structure, which DFT may not use (12 atoms): 11 s on 4 vCPUs (AMD EPYC).", "r²SCAN single point, 5 runs (12 atoms): from 8 s (60 k-points, light settings) to 19 s (160 k-points) on 4 vCPUs (AMD EPYC), summing to 58 s.", "r²SCAN relaxation (12 atoms, 100 k-points, 7 steps): 9 s on 16 vCPUs (AMD EPYC).", "r²SCAN single point with band energies (12 atoms, 135 k-points, bands at 138 k-points): 10 s on 16 vCPUs (AMD EPYC).", "r²SCAN single point with band energies (12 atoms, 135 k-points, bands at 20 k-points): 15 s on 4 vCPUs (AMD EPYC).", "r²SCAN+SOC single point with band energies, 2 runs (12 atoms, 60 k-points): 11 s (bands at 11 k-points) and 11 s (with a search for the band edges over many further k-points) on 16 vCPUs (AMD EPYC).", "Together these used 17 vCPU-minutes."]}}